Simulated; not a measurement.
{"formula": "DyPtAs", "space_group": "P6_3/mmc", "property": "Bader charges", "method": {"name": "r²SCAN, with Bader's analysis of the density", "program": "our DFT code", "known_error": "In our tests on ten compounds of lanthanides with 4f in the core, our DFT code's charge on the lanthanide was 0.03 to 0.08 e higher than VASP's, and no other element's differed by more."}, "notes": ["A Bader charge is not an oxidation state: in a salt it's usually smaller, and in an alloy it also counts how the atoms share the space.", "Our own script averages the atoms' charges, and gives any maximum of the density on a bond between two like atoms of a non-metal or metalloid to those atoms.", "Electrons between the atoms, as in an electride, count as an atom's unless the density has a maximum there.", "The values leave out spin–orbit coupling.", "The remaining notes are on the crystal's structure and ground state.", "Dy is calculated as trivalent, with its 4f electrons held in the core, so their moment and levels are left out. Its PAW file is pslibrary's, regenerated with an added f projector that was set by agreement with VASP.", "The ground state's values with spin–orbit coupling are our DFT code's without it, plus the changes that VASP finds in r²SCAN, since our DFT code can't add it with our PAW files that hold 4f electrons in the core."], "caution": "The crystal's structure or ground state is in some doubt; see the notes after the results.", "values": {"mean_charges_e": {"Dy": 1.77, "Pt": -1.14, "As": -0.63}, "mean_basin_volumes_Å3": {"Dy": 15.8, "Pt": 23.4, "As": 20.8}}, "structure": {"cell": {"a": 4.265, "c": 15.238}, "sites": [["Dy", "2a", 0, 0, 0], ["Dy", "2b", 0, 0, 0.25], ["Pt", "4f", "1/3", "2/3", 0.1354], ["As", "4f", "1/3", "2/3", 0.6165]], "relaxed_in": "r²SCAN", "starting_structure": "a calculated one from the Materials Project"}, "ground_state": {"method": "r²SCAN", "program": "our DFT code", "energy_above_hull_meV_per_atom": 0, "magnetic_order_without_4f_moments": "none"}, "notes_on_the_results": {"notes": ["The remaining notes are on the crystal's structure and ground state.", "Learned potentials relaxed some other structures of this formula and put them higher, and DFT didn't calculate them, so one may still be lower."]}, "run_times": {"this_property": ["Our DFT code, r²SCAN single point with Bader charges (12 atoms, 576 k-points): 40 s on 4 vCPUs (AMD EPYC)."]}}